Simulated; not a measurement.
{"formula": "MgSiO3", "space_group": "Pbca", "property": "Bader charges", "method": {"name": "r²SCAN, with Bader's analysis of the density", "program": "our DFT code", "known_error": "In our tests on over 100 crystals, our DFT code's and VASP's mean charges of an element differed by 0.01 e in the median, and by about 0.3 e at most, in perchlorates, where our DFT code's match a calculation with all the electrons."}, "notes": ["A Bader charge is not an oxidation state: in a salt it's usually smaller, and in an alloy it also counts how the atoms share the space.", "Our own script averages the atoms' charges, and gives any maximum of the density on a bond between two like atoms of a non-metal or metalloid to those atoms.", "The remaining notes are on the crystal's structure and ground state.", "The gap in r²SCAN is typically 20 to 30% too narrow, by our tests."], "structure": {"cell": {"a": 5.174, "b": 18.238, "c": 8.811}, "sites": [["Mg", "8c", 0.1359, 0.1241, 0.1543], ["Mg", "8c", 0.143, 0.1232, 0.5128], ["Si", "8c", 0.0497, 0.7284, 0.6582], ["Si", "8c", 0.2004, 0.0265, 0.8373], ["O", "8c", 0.0327, 0.6833, 0.1596], ["O", "8c", 0.0412, 0.6889, 0.4973], ["O", "8c", 0.1062, 0.5525, 0.6939], ["O", "8c", 0.1674, 0.1969, 0.7213], ["O", "8c", 0.1882, 0.5674, 0.9827], ["O", "8c", 0.1987, 0.5623, 0.3402]], "relaxed_in": "r²SCAN", "starting_structure": "a measured one from the Crystallography Open Database"}, "values": {"mean_charges_e": {"Mg": 1.77, "Si": 3.32, "O": -1.7}, "mean_basin_volumes_Å3": {"Mg": 4.7, "Si": 2.8, "O": 14.8}}, "ground_state": {"method": "r²SCAN", "program": "our DFT code", "energy_above_hull_meV_per_atom": 0, "magnetic_order": "none"}, "run_times": {"this_property": ["Our DFT code, r²SCAN single point with Bader charges (80 atoms, 48 k-points): 53 s on 16 vCPUs (AMD EPYC)."]}}